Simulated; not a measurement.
{"formula": "K2PbO3", "space_group": "Pnma", "property": "lattice thermal conductivity", "of": {"temperature_K": 600}, "method": {"name": "the phonons' Boltzmann equation with three-phonon, four-phonon and isotope scattering, and wave-like tunnelling between branches, on forces from r²SCAN", "program": "The DFT code, phono3py 4.13 and FourPhonon 1.3, with our own scripts for the force constants", "known_error": "In our tests near 300 K, some in PBEsol, crystals that were too anharmonic for this method or had imaginary modes came out at 0.3 to 4 times the measured value."}, "notes": ["The crystal is taken as perfectly ordered, and any mixing of its elements on one kind of site, as in a solid solution, would usually lower the conductivity, and greatly if their masses differ widely.", "An element's sites are numbered in the order in which the structure lists them.", "Wavevectors q are in the reciprocal axes of the conventional cell.", "The vibrations are calculated without spin–orbit coupling, which can shift them with such heavy atoms.", "The remaining notes are on the crystal's structure and ground state.", "A real form can lie above another if it is made at high pressure or temperature. DFT can also misrank two forms, as r²SCAN puts rutile above anatase, and hcp Co above bcc.", "The gap in r²SCAN is typically 20 to 30% too narrow, by our tests."], "caution": "Some of these results are doubtful; see the notes after them.", "values": {"conductivity_W_per_m_K": null}, "structure": {"cell": {"a": 6.019, "b": 10.572, "c": 6.954}, "sites": [["K", "8d", 0.2314, 0.0857, 0.1117], ["Pb", "4c", 0.2689, 0.25, 0.6508], ["O", "4c", 0.3743, 0.25, 0.3736], ["O", "8d", 0.0066, 0.1158, 0.719]], "relaxed_in": "r²SCAN", "starting_structure": "a calculated one from the Materials Project"}, "ground_state": {"method": "r²SCAN", "program": "dft", "energy_above_hull_meV_per_atom": 27, "magnetic_order": "none"}, "notes_on_the_results": {"notes": ["The conductivity isn't settled, since at 600 K the calculated widths of its phonons are on average 12.0% of their frequencies, and we trust this perturbation theory only up to 8%. Without four-phonon scattering, whose calculated rates are unsure once they are so high, the mean width would be 7.7%. The fitted force constants give no imaginary phonon.", "The solution itself came to 0.93 W/(m K), as a mean over directions. That and the figures below may be far off, and count as no values. In our tests, crystals that were too anharmonic mostly came out at 0.4 to 0.9 times their measured conductivities, but CuI at 4 times. The force constants were fitted to the forces in 58 randomly displaced supercells, with Born charges found by perturbation theory with r²SCAN.", "By direction, the solution came to 1.33 W/(m K) along a, 0.82 along b and 0.64 along c.", "The heat capacity is 2.17 MJ/(m³ K). In displacements as large as classical thermal motion's, the cubic forces are 29% of the harmonic ones. The strongest bonds set that figure, which says little of a loosely held atom. Over all the modes, most of which carry little heat, the phonons' widths are on average 12.0% of their frequencies, and would be 7.7% without four-phonon scattering. Four-phonon collisions make 24% of the scattering of those that carry the heat.", "Half of the heat is carried by phonons below 46 cm⁻¹, and nine tenths below 375, in a spectrum that reaches 617 and whose widest gap runs from 517 to 579. Half is carried by free paths of over 3.8 nm, in modes that hold 1.6% of the heat capacity. Half is carried by phonons that are faster than 2.0 km/s, and half by those that live longer than 1.9 ps. These medians follow whichever modes still carry the heat, so more scattering can raise them. Those figures are of the mean over directions. In the worst one, half of the heat is carried by modes that hold 0.44% of the heat capacity, and the carriers' velocities have a median component that way of 1.2 km/s, and their lifetimes a median of 2.7 ps. In the best, those are 2.0%, 2.0 km/s and 1.2 ps.", "By frequency, in steps of 50 cm⁻¹ from zero, the shares of the heat are 55, 17, 8, 2, 1, 1, 6, 4 and 4%, with 3% above 450. By branch, counted from the lowest at each wavevector, the first 6 carry 15, 19, 21, 6, 6 and 2%, and the other 66 together 32%.", "These are the 8 modes with the largest shares of the heat on this mesh of 245 wavevectors, each with its number of equivalent wavevectors, its frequency, speed and lifetime, and their joint share: branch 3 at q = (0, 1/5, 0), ×2, 24 cm⁻¹, 3.6 km/s, 13 ps, 3.4%; branch 2 at q = (1/7, 1/5, 1/7), ×8, 30 cm⁻¹, 2.5 km/s, 5.4 ps, 2.6%; branch 2 at q = (1/7, 1/5, 0), ×4, 26 cm⁻¹, 3.0 km/s, 6.4 ps, 2.5%; branch 3 at q = (1/7, 0, 0), ×2, 38 cm⁻¹, 4.3 km/s, 4.4 ps, 2.4%; branch 2 at q = (0, 1/5, 0), ×2, 12 cm⁻¹, 1.8 km/s, 30 ps, 2.2%; branch 3 at q = (1/7, 0, 1/7), ×4, 43 cm⁻¹, 3.9 km/s, 3.1 ps, 2.1%; branch 3 at q = (1/7, 1/5, 0), ×4, 40 cm⁻¹, 4.0 km/s, 2.9 ps, 2.1%; branch 1 at q = (1/7, 1/5, 0), ×4, 20 cm⁻¹, 1.9 km/s, 10.0 ps, 1.7%. The modes nearest Γ also stand for the longer waves that the mesh misses, so their shares, and those of the lowest frequencies, depend on the mesh. The four-phonon rates are sampled at random, so the lifetime and share of a mode that is scattered mostly that way can be far off.", "It would be 24% higher without four-phonon scattering, the same with one isotope of each element, and the same by relaxation times, which treat every collision as resisting the flow. Tunnelling between modes gives 39% of it, or 0.36 W/(m K), which is left out of the shares of the heat above. Our own correction for the longest sound waves, which phono3py's mesh samples poorly, gives 7% of the conductivity. In grains of 100 nm, whose walls scatter every phonon, it is 0.88 W/(m K), or 95% as much. That includes 0.36 W/(m K) of tunnelling, which was calculated again with the walls' scattering added to the modes' widths. Of the heat in those grains, tunnelling aside, half is carried below 48 cm⁻¹ and nine tenths below 383, and the lowest three branches carry 50%. With tunnelling, the conductivity within such a grain is 1.28 W/(m K) along a, 0.75 along b and 0.60 along c. Tunnelling isn't calculated again for the mean values without four-phonon scattering and with one isotope of each element, but is held at 0.36 W/(m K).", "By the fitted force constants, the lowest optical mode at Γ is 45 cm⁻¹, moving the atoms mostly along a, with 83% of its kinetic energy on Pb and 13% on O (11% on O2); and the lowest mode of the waves that double the cell, at q = (0, 1/2, 0), is 27 cm⁻¹, moving the atoms mostly along a, with 65% of its kinetic energy on Pb, 20% on K and 15% on O (11% on O2). Under 40 cm⁻¹ the fit can be off by tens of cm⁻¹, and can hide a weak instability. A mode can be low because its atoms are heavy, so these shares needn't show which atom is held most loosely.", "At 600 K its phonons are strongly damped. Heat then also shifts their frequencies, which is left out, and can change the value by a third or more.", "A separate calculation of its harmonic spectrum, by frozen waves, found no imaginary mode at its own wavevectors.", "The remaining notes are on the crystal's structure and ground state.", "The crystal lies 27 meV per atom above another structure of this formula, a measured one (COD 1527292) in space group P6_3/mcm."]}, "run_times": {"this_property": ["Drawing of randomly displaced supercells: 1 s on 4 vCPUs (AMD EPYC).", "r²SCAN single point, 62 runs: from 10 s (72 atoms, 2×2×2 k-mesh) to 1.9 min (120 atoms, 12 k-points) on 16 vCPUs, summing to 34 min.", "r²SCAN DFPT permittivity and Born charges with their ground state (24 atoms, 36 k-points, further k-points of its own for the field's response): 45 s on 16 vCPUs (Intel Xeon).", "phono3py and FourPhonon, phonon Boltzmann transport with three-phonon scattering and randomly sampled four-phonon processes, after a fit of force constants to given forces (24 atoms, 245 three-phonon q-points): 5.2 min on 16 vCPUs (AMD EPYC).", "Together these used 11 vCPU-hours."]}}